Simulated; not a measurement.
{"formula": "NaY2OsO6", "space_group": "P2_1/c", "property": "electronic permittivity and Born charges", "method": {"name": "HSE06 perturbation theory, with the ions held, on the structure from r²SCAN, in its magnetic order", "program": "dft", "known_error": "In our tests of HSE06 on 15 magnetic insulators, beside four in which it gave no value or didn't finish, the electronic permittivity was typically 6% from the measured one, and no crystal's mean error was much over 10%, except in two compounds of Eu, whose values were 20 and 51% too high, but no tested crystal had a moment on a 4d or 5d metal."}, "notes": ["The indices and the reflectance, at normal incidence, hold well below the gap and above the vibrations, and the polarisability is by Clausius and Mossotti's relation. A single permittivity is a mean over directions, and the single index and the reflectance follow from the mean electronic permittivity. The principal indices are listed lowest first, and the birefringence is their spread.", "Tensors have x along a and y in the plane of a and b, and a Born tensor is that of the atom at its site's listed position, with a row for each direction of the field. An element's sites are numbered in the structure's order.", "The structure's stability wasn't tested in HSE06.", "The values leave out spin–orbit coupling.", "The remaining notes are on the crystal's structure and ground state.", "With spin–orbit coupling a gap in r²SCAN is usually too narrow, so it needn't be nearer the real one than the gap without.", "The magnetic orders were compared without spin–orbit coupling, which is strong on Os, and can change which is lowest.", "r²SCAN can choose the wrong magnetic order, or give one to a crystal that really has none."], "caution": "Some of these results are doubtful; see the notes after them.", "structure": {"cell": {"a": 5.386, "b": 5.781, "c": 9.412, "beta": 123.14}, "sites": [["Na", "2a", 0, 0, 0], ["Y", "4e", 0.2159, 0.0712, 0.7414], ["Os", "2d", 0.5, 0, 0.5], ["O", "4e", 0.1468, 0.1736, 0.4448], ["O", "4e", 0.2523, 0.7179, 0.4146], ["O", "4e", 0.4128, 0.0705, 0.2723]], "relaxed_in": "r²SCAN", "starting_structure": "a calculated one from the Open Quantum Materials Database"}, "values": {"electronic_permittivity": 4.28, "refractive_index": 2.07, "principal_refractive_indices": [2.026, 2.077, 2.099], "birefringence": 0.073, "reflectance_below_the_gap": 0.121, "electronic_polarisability_Å3_per_formula_unit": 15.3, "electronic_permittivity_tensor": [[4.33, 0, 0.13], [0, 4.31, 0], [0.13, 0, 4.19]], "born_charges_e": [{"site": "Na", "mean": 1.19, "tensor": [[1.14, 0.11, -0.12], [-0.09, 1.25, 0.03], [0.14, 0.08, 1.17]]}, {"site": "Y", "mean": 3.87, "tensor": [[4.02, 0.15, 0.34], [0.26, 4.06, 0.14], [-0.1, 0.62, 3.55]]}, {"site": "Os", "mean": 5.17, "tensor": [[5.45, 0.2, -0.11], [0.54, 4.96, -0.09], [0.52, 0.33, 5.11]]}, {"site": "O1", "mean": -2.29, "tensor": [[-2.97, 0.32, -0.41], [0.35, -1.92, 0.3], [-0.45, 0.12, -1.99]]}, {"site": "O2", "mean": -2.4, "tensor": [[-1.94, -0.4, -0.57], [-0.35, -3.25, -0.95], [-0.49, -0.95, -2.01]]}, {"site": "O3", "mean": -2.36, "tensor": [[-2.4, 0.33, 0.75], [0.37, -1.99, 0.6], [0.72, 0.53, -2.69]]}]}, "ground_state": {"method": "r²SCAN", "program": "dft", "energy_above_hull_meV_per_atom": 14, "magnetic_order": "antiferromagnetic"}, "notes_on_the_results": {"notes": ["Where the gap without exact exchange is narrow or closed, as it is here, HSE06's electronic permittivity can be far off.", "The remaining notes are on the crystal's structure and ground state.", "Without a U, the gap in r²SCAN of a compound with moments on an open d shell can be several times too narrow."]}, "run_times": {"this_property": ["HSE06 single point (20 atoms, 24 k-points, spin-polarised): 3.1 min on 16 vCPUs (Intel Xeon).", "HSE06 DFPT permittivity and Born charges with their ground state (20 atoms, 24 k-points, spin-polarised): 35 min on 16 vCPUs (AMD EPYC).", "Together these used 10 vCPU-hours."]}}